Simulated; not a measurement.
{"formula": "Cs2LiYCl6", "space_group": "Fm-3m", "property": "lattice thermal conductivity", "of": {"temperature_K": 300}, "method": {"name": "the phonons' Boltzmann equation with three-phonon, four-phonon and isotope scattering, and wave-like tunnelling between branches, on forces from r²SCAN+rVV10", "program": "The DFT code, phono3py 4.13 and FourPhonon 1.3, with our own scripts for the force constants", "known_error": "In our tests near 300 K, some in PBEsol, crystals that were too anharmonic for this method or had imaginary modes came out at 0.3 to 4 times the measured value."}, "notes": ["Wavevectors q are in the reciprocal axes of the conventional cell.", "The remaining notes are on the crystal's structure and ground state.", "The gap of a halide in r²SCAN+rVV10 is typically 25 to 35% too narrow, by our tests."], "caution": "Some of these results are doubtful; see the notes after them.", "values": {"conductivity_W_per_m_K": null}, "structure": {"cell": {"a": 10.387}, "sites": [["Cs", "8c", 0.25, 0.25, 0.25], ["Li", "4a", 0, 0, 0], ["Y", "4b", 0.5, 0.5, 0.5], ["Cl", "24e", 0.2474, 0, 0]], "relaxed_in": "r²SCAN+rVV10", "starting_structure": "a measured one from the Crystallography Open Database"}, "ground_state": {"method": "r²SCAN+rVV10", "program": "dft", "energy_above_hull_meV_per_atom": 0, "magnetic_order": "none"}, "notes_on_the_results": {"notes": ["The conductivity isn't settled, since at 300 K the calculated widths of its phonons are on average 12.2% of their frequencies, and we trust this perturbation theory only up to 8%. Without four-phonon scattering, whose calculated rates are unsure once they are so high, the mean width would be 5.1%. The fitted force constants give no imaginary phonon.", "The solution itself came to 0.86 W/(m K), as a mean over directions. That and the figures below may be far off, and count as no values. In our tests, crystals that were too anharmonic mostly came out at 0.4 to 0.9 times their measured conductivities, but CuI at 4 times. The force constants were fitted to the forces in 52 randomly displaced supercells, with Born charges found by perturbation theory with r²SCAN.", "The heat capacity is 1.41 MJ/(m³ K). In displacements as large as classical thermal motion's, the cubic forces are 25% of the harmonic ones. The strongest bonds set that figure, which says little of a loosely held atom. Over all the modes, most of which carry little heat, the phonons' widths are on average 12.2% of their frequencies, and would be 5.1% without four-phonon scattering. Four-phonon collisions make 20% of the scattering of those that carry the heat.", "Half of the heat is carried by phonons below 39 cm⁻¹, and nine tenths below 235, in a spectrum that reaches 308 and whose widest gap runs from 150 to 212. Half is carried by free paths of over 6.4 nm, in modes that hold 1.7% of the heat capacity. Half is carried by phonons that are faster than 1.7 km/s, and half by those that live longer than 3.9 ps. These medians follow whichever modes still carry the heat, so more scattering can raise them.", "By frequency, in steps of 50 cm⁻¹ from zero, the shares of the heat are 64, 20, 4, 0, 4 and 8%. By branch, counted from the lowest at each wavevector, the first 6 carry 21, 19, 24, 0, 0 and 1%, and the other 24 together 34%.", "These are the 8 modes with the largest shares of the heat on this mesh of 729 wavevectors, each with its number of equivalent wavevectors, its frequency, speed and lifetime, and their joint share: branch 3 at q = (1/9, 1/9, 1/9), ×8, 23 cm⁻¹, 3.5 km/s, 14 ps, 7.8%; branch 3 at q = (1/3, 1/9, 1/9), ×24, 39 cm⁻¹, 2.7 km/s, 6.6 ps, 4.6%; branch 3 at q = (2/9, 0, 0), ×6, 24 cm⁻¹, 3.2 km/s, 13 ps, 4.0%; branch 3 at q = (2/9, 2/9, 0), ×12, 35 cm⁻¹, 2.9 km/s, 7.4 ps, 3.3%; branch 1 at q = (1/9, 1/9, 1/9), ×8, 12 cm⁻¹, 1.9 km/s, 18 ps, 3.0%; branch 2 at q = (1/9, 1/9, 1/9), ×8, 12 cm⁻¹, 1.9 km/s, 18 ps, 3.0%; branch 1 at q = (1/3, 1/9, 1/9), ×24, 23 cm⁻¹, 1.9 km/s, 7.4 ps, 2.5%; branch 2 at q = (1/3, 1/9, 1/9), ×24, 24 cm⁻¹, 1.9 km/s, 7.4 ps, 2.4%. The modes nearest Γ also stand for the longer waves that the mesh misses, so their shares, and those of the lowest frequencies, depend on the mesh. The four-phonon rates are sampled at random, so the lifetime and share of a mode that is scattered mostly that way can be far off.", "It would be 22% higher without four-phonon scattering, 1% higher with one isotope of each element, and 1% lower by relaxation times, which treat every collision as resisting the flow. Tunnelling between modes gives 23% of it, or 0.20 W/(m K), which is left out of the shares of the heat above. Our own correction for the longest sound waves, which phono3py's mesh samples poorly, gives 9% of the conductivity. In grains of 100 nm, whose walls scatter every phonon, it is 0.77 W/(m K), or 90% as much. That includes 0.20 W/(m K) of tunnelling, which was calculated again with the walls' scattering added to the modes' widths. Of the heat in those grains, tunnelling aside, half is carried below 42 cm⁻¹ and nine tenths below 246, and the lowest three branches carry 59%. Tunnelling isn't calculated again for the mean values without four-phonon scattering and with one isotope of each element, but is held at 0.20 W/(m K).", "By the fitted force constants, the lowest optical mode at Γ is 52 cm⁻¹, with 100% of its kinetic energy on Cl; and the lowest mode of the waves that double the cell, at L, is 39 cm⁻¹, moving the atoms mostly across the wavevector, with 62% of its kinetic energy on Cs, 26% on Cl and 12% on Y. Under 40 cm⁻¹ the fit can be off by tens of cm⁻¹, and can hide a weak instability. A mode can be low because its atoms are heavy, so these shares needn't show which atom is held most loosely.", "At 300 K its phonons are strongly damped. Heat then also shifts their frequencies, which is left out, and can change the value by a third or more.", "A separate calculation of its harmonic spectrum, by frozen waves, found no imaginary mode at its own wavevectors."]}, "run_times": {"this_property": ["Drawing of randomly displaced supercells: 1 s on 4 vCPUs (AMD EPYC).", "r²SCAN+rVV10 single point, 30 runs: from 12 s (30 atoms, 4 k-points) to 18 s (50 atoms, 2 k-points) on 4 vCPUs (AMD EPYC), summing to 7.1 min.", "r²SCAN+rVV10 single point, 26 runs: from 5 s (30 atoms, 9 k-points) to 13 s (50 atoms, 2×2×2 k-mesh) on 16 vCPUs (AMD EPYC), summing to 3.6 min.", "r²SCAN DFPT permittivity and Born charges with their ground state (10 atoms, 3×3×3 k-mesh, further k-points of its own for the field's response): 18 s on 4 vCPUs (AMD EPYC).", "phono3py and FourPhonon, phonon Boltzmann transport with three-phonon scattering and randomly sampled four-phonon processes, after a fit of force constants to given forces (10 atoms, 729 three-phonon q-points): 48 s on 16 vCPUs (Intel Xeon).", "Together these used 99 vCPU-minutes."]}}